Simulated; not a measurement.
{"film": "amorphous In–Ga–Zn oxide (In:Ga:Zn = 2:1:2)", "defect": "one added H", "method": "Plane-wave PAW DFT in VASP 6.6.1, with the potentials In_d, Ga_d_GW, Zn, O and H, at 450 eV, in a periodic amorphous cell of about 72 metal atoms, made self-consistent at the one k-point (¼, ¼, ¼). Each run begins with a rough one in PBEsol, which in a charged cell gives a BRMIX warning, as it starts from neutral atoms. Every run is a single point at a structure that r²SCAN relaxed in our DFT code, in a cell that a learned potential had quenched. A defect's structure is a minimum from a search about one site. It needn't be the lowest there, nor its charge the stable one. The cell has one defect for about 100 O, and a uniform background cancels any charge. Its O are matched to the perfect film's by the least movement, which also names any vacant site, and a distance from the defect is from the nearest of that site and its H. r²SCAN and LAK are meta-GGAs, and HSE06 is a screened hybrid. A quadrupole coupling, as NMR sees it, is C_Q = eQV_zz/h, where V_zz is the largest principal value in size of the electric field gradient at the nucleus, with the atoms at rest and no spin. η is that tensor's asymmetry, from 0 to 1, and near 1 the sign of C_Q means little. Q is 2.85783 for ²H, −25.58 for ¹⁷O, 772 for ¹¹⁵In, 107 for ⁷¹Ga and 122 for ⁶⁷Zn, in mb (Pyykkö, Mol. Phys. 116, 1328, 2018), the last good to 8%. The cores are frozen, so their polarisation is left out. The atoms described are any H, any hydroxyl's O, the nearest metal to any H on metal and, where electrons are trapped, the nearby metal or pair of metals whose spheres gain most s electrons in r²SCAN. Beside an H, those must also match the metals that hold the electrons in our DFT code. If that leaves no O or no metal, the most changed one is added, which is that within 4 Å whose 1s level the defect moves most, up or down. In, Ga and Zn count as bonded to O within 2.65, 2.35 and 2.5 Å, and to H within 2.45, 2.2 and 2.25, and H to O within 1.3.", "film's_making": "The film is modelled by 7 cubic, periodic and stoichiometric cells of 161 atoms, with no surface and no hydrogen of their own. A learned potential cooled each from a melt, at 10 K/ps from 1,900 to 700 K, at no pressure. 1 more of this film's cells was dropped for beginning to crystallise. r²SCAN relaxed the cells to zero pressure, though a cube keeps a shear stress of about 1 GPa, and aged them: it put a vacancy (neutral, and +2) or a proton at each O, or a hydride beside each metal atom, relaxed, undid that and relaxed again, and kept any form that was over 0.04 eV lower with no O–O or metal–metal bond. A wider search can still find lower ones. A sputtered or ALD film isn't made so, and its structure may differ.", "known_errors": "Against PySCF's r²SCAN with all electrons in 11 small molecules, the gradients at In, Ga and Zn were on average 10 to 12% too small with the usual potentials, and 2 to 4% with semicore ones, which free the next s and p shells. With either they were about 4% too small at O, and 3% too large at H. In four cells of amorphous InGaZnO₄, semicore potentials raised In's by 10%, Ga's by 9% and Zn's by 4%. No value here is corrected for that. In five defects' cells with the usual potentials, a cutoff of 600 eV or four k-points moved an element's in r²SCAN by under 1% on average. No larger cell was tried, and no second code has repeated a film.", "lab_check": "Against seven measured couplings of Zn, Ga and O in crystalline oxides and hydroxides, r²SCAN's median miss was 20%, which misses our bar of 15%, LAK's 20% and HSE06's 18%. r²SCAN's were 20 to 26% too small at three Ga, 43% at the one Zn, and up to 17% too large at three O. With semicore potentials, which we tried afterwards, its median miss was 18%. We found none at In or H, or in a film.", "series": "Quadrupole couplings: added H atoms in amorphous In–Ga–Zn oxide (In:Ga:Zn = 2:1:2)", "cell": {"name": "cell 1, site 81", "atoms_with_no_defect": "In28 Ga14 Zn28 O91", "side_Å": 12.74, "film's_density_g/cm³": 6.03}, "charge": "−1", "hydrogen_is": "H on metal", "atoms_within_4_Å_of_the_defect_or_described_below,_by_their_numbers_in_this_cell,_xyz_in_Å": "H 161: 0.00 0.00 0.00; Zn 60: -0.27 0.94 1.55; In 22: -0.84 -0.05 -1.68; Zn 51: -1.15 -1.76 1.25; O 127: 1.80 0.61 1.69; O 112: -1.61 1.82 -0.99; O 139: 0.40 -1.88 -1.90; O 95: -2.30 -1.45 -0.52; O 80: -1.95 -0.09 1.96; O 70: 0.66 -2.48 1.34; O 88: 0.12 2.77 0.94; O 153: 2.72 0.18 -1.53; In 15: 2.18 2.42 0.59; Zn 61: 0.64 -3.28 -0.43; Ga 28: -0.45 3.24 -0.97; O 81: 1.42 2.91 -1.44; In 7: 2.43 -1.57 2.05; O 97: 0.22 0.97 -3.48; Zn 69: 1.91 1.48 -2.74; In 4: -3.65 -0.23 0.71; O 145: -0.22 1.37 3.53; In 3: 2.61 -1.84 -2.10; O 131: -2.52 0.18 -3.09", "about_this_form": ["This form came from a search for H on metal, which usually isn't the lowest at this charge: in r²SCAN a hydroxyl beside a metal–metal bond is often lower."], "nuclei": [{"nucleus": "²H of atom 161", "is": "an H on metal", "neighbours_(and_how_many_O_each_metal_has)": "Zn at 1.83 Å (4 O), In at 1.88 Å (5 O); nearest O at 2.54 and 2.62 Å", "C_Q_MHz": {"r²SCAN": 0.048, "LAK": 0.05, "HSE06": 0.05}, "η": {"r²SCAN": 0.14, "LAK": 0.14, "HSE06": 0.14}}, {"nucleus": "¹⁷O of atom 112", "is": "the most changed O within 4 Å", "neighbours_(and_how_many_O_each_metal_has)": "Ga at 1.84 Å (5 O), Zn at 1.91 Å (4 O), In at 2.13 Å (5 O)", "from_the_defect_Å": 2.62, "in_the_perfect_film": "Ga at 1.88 Å (5 O), Zn at 1.99 Å (4 O), In at 2.09 Å (5 O)", "moved_from_there_Å": 0.23, "in_the_perfect_film_in_r²SCAN": {"C_Q_MHz": 4.3, "η": 0.59}, "C_Q_MHz": {"r²SCAN": 4.08, "LAK": 3.86, "HSE06": 4.25}, "η": {"r²SCAN": 0.77, "LAK": 0.76, "HSE06": 0.78}}, {"nucleus": "⁶⁷Zn of atom 60", "is": "the nearest metal to an H on metal", "neighbours": "O at 1.97, 2.01, 2.03 and 2.10 Å; H at 1.83 Å; nearest metal Zn at 2.85 Å", "from_the_defect_Å": 1.83, "in_the_perfect_film": "O at 1.93, 1.94, 2.00 and 2.05 Å; nearest metal Zn at 3.01 Å", "moved_from_there_Å": 0.21, "in_the_perfect_film_in_r²SCAN": {"C_Q_MHz": -21.1, "η": 0.43}, "C_Q_MHz": {"r²SCAN": 14.8, "LAK": 15.5, "HSE06": 15.8}, "η": {"r²SCAN": 0.65, "LAK": 0.6, "HSE06": 0.59}}], "other_atoms_within_4_Å": {"columns": "the atom (and its neighbours), its distance from the defect in Å, C_Q in MHz in the perfect film in r²SCAN, the same here in r²SCAN, LAK and HSE06, and η here in r²SCAN", "rows": ["In 22 (5 O and 1 H, was 5 O) 1.88 183 225 225 238 0.48", "Zn 51 (4 O) 2.44 28.3 18.7 19.1 19.3 0.77", "O 127 (In3Zn) 2.54 -2.91 -3.98 -3.81 -4.21 0.44", "O 139 (In2Zn2) 2.70 -2.80 -2.81 -2.64 -2.95 0.61", "O 95 (In3Zn, was In3) 2.77 5.07 -1.64 -1.53 -1.77 0.81", "O 80 (In2Zn2) 2.77 -1.96 -2.04 -1.89 -2.18 0.83", "O 70 (InZn2) 2.90 4.54 -4.04 -3.74 -4.30 0.61", "O 88 (In2GaZn) 2.92 -1.79 -2.00 -1.88 -2.18 0.37", "O 153 (InGaZn) 3.13 4.00 4.30 4.01 4.49 0.51", "In 15 (5 O) 3.31 352 363 359 382 0.52", "Zn 61 (4 O) 3.37 17.1 16.7 17.0 17.1 0.56", "Ga 28 (5 O) 3.41 13.6 15.2 15.1 15.7 0.71", "O 81 (InGaZn2) 3.54 -2.09 -2.07 -2.01 -2.11 0.88", "In 7 (5 O) 3.55 249 208 205 222 0.66", "O 97 (In2Zn2, was In2Zn) 3.61 3.12 2.36 -2.17 -2.58 0.99", "Zn 69 (4 O) 3.66 -10.0 -10.7 -10.9 -11.3 0.37", "In 4 (5 O) 3.73 180 163 161 173 0.83", "O 145 (In2Zn) 3.79 -3.12 -3.14 -2.86 -3.43 0.53", "In 3 (5 O) 3.82 191 190 188 201 0.52", "O 131 (InZn3) 4.00 1.66 2.03 1.89 2.13 0.57"]}, "run_times": ["r²SCAN ground state, with core levels and field gradients, in VASP, 2 runs (161 to 162 atoms): 474 to 555 s each on 16 vCPUs (Intel Xeon).", "LAK ground state, with core levels and field gradients, in VASP (162 atoms): 641 s on 16 vCPUs (Intel Xeon).", "HSE06 ground state, with core levels and field gradients, in VASP (162 atoms): 2,446 s on 16 vCPUs (Intel Xeon)."]}